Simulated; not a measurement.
{"material": "amorphous Hf₀.₈Mg₀.₂O₁.₁N₀.₄₇ on Si", "family": "amorphous insulators on silicon, germanium and other cubic channels", "design": {"channel": "Si", "host": "Hf", "guest": "Mg", "share": 0.2, "nitrogen": 0.3}, "what": "one cell of amorphous Hf₀.₈Mg₀.₂O₁.₁N₀.₄₇", "formula": "Hf32Mg8N18O45", "method": "Quenched from the melt with the learned potential PET-MAD, which also gave the vibrations, and relaxed with its cell in r²SCAN (our DFT code). The gap with vibrations is from one snapshot, so its difference from the gap at rest is noisy. A gap is at Γ. It passes over one filled level for every 20 anions, and up to as many empty ones that are spread over fewer than ten atoms. The optical permittivity is from r²SCAN in VASP.", "check_against_measurements": {"summary": "This method failed its check, against internal photoemission from one group on 12 channels and photoemission from seven groups on silicon. Between channels, a change in the insulator's conduction edge over the channel's valence edge was 0.68 eV off (root mean square), where 0.5 was allowed and predicting no change gives 0.70. A change of insulator was 0.69 eV off for electrons, against 0.64, and 0.87 for holes, against 0.92. Without silica, both were about twice as far off as predicting no change. Against internal photoemission, the conduction edges of insulators other than silica lay 0.5 eV too low on silicon, on average, and 0.5 eV too high on germanium. Barriers for holes were 0.7 eV too high on average, and Al₂O₃'s and HfO₂'s on silicon 0.9 to 2.3 eV too high. Nine of the alloy channels weren't compared, SiGe among them. The channel's gap, which the barrier for electrons subtracts, is unchecked, as are the density, the permittivity and the bonds.", "properties": {}}, "caveats": ["By our own rule, a cell is partly crystallised if its cations' strongest Bragg peak is over half a perfect crystal's. Glassy ones have 0.15 to 0.4 of it, and some lie between.", "The hybrid's gaps of these glasses can miss those of real films by about 2 eV either way. Silica's is 9.9 eV against a measured 8.9 (Afanas'ev and Stesmans, 2000)."], "quench_ps": 13.8, "partly_crystallised": false, "density_g_cm3": 8.428, "optical_permittivity_zz": 4.887, "gap_ev": {"r2scan": 3.381, "hse06": 4.201, "dielectric_dependent_pbe0": 4.577, "dielectric_dependent_pbe0_with_vibrations": 4.205}, "cations": {"Hf": {"anions_around": 5.75, "median_bond_angstrom": 2.108}, "Mg": {"anions_around": 4.75, "median_bond_angstrom": 2.068}}, "largest_force_left_ev_angstrom": 0.046, "structure_from_learned_potential": {"lattice_angstrom": [[11.067, 0.0, 0.0], [0.0, 11.067, 0.0], [0.0, 0.0, 11.067]], "sites_fractional": [["Hf", 0.1975, 0.1427, 0.45], ["Hf", 0.9988, 0.8299, 0.0672], ["N", 0.0209, 0.4648, 0.5442], ["Mg", 0.2219, 0.0539, 0.0521], ["O", 0.9735, 0.5085, 0.3137], ["O", 0.5608, 0.9934, 0.9602], ["O", 0.5094, 0.3515, 0.8834], ["Hf", 0.0372, 0.5655, 0.8784], ["O", 0.8924, 0.6734, 0.117], ["N", 0.8671, 0.8276, 0.3362], ["Hf", 0.6451, 0.2131, 0.366], ["O", 0.8121, 0.1148, 0.3113], ["Mg", 0.4131, 0.3865, 0.4506], ["O", 0.1692, 0.4419, 0.1955], ["Hf", 0.2856, 0.7737, 0.1006], ["Hf", 0.9888, 0.1398, 0.2334], ["Hf", 0.5082, 0.8559, 0.8613], ["Mg", 0.9823, 0.8883, 0.6605], ["O", 0.1427, 0.636, 0.7449], ["N", 0.9342, 0.2197, 0.0758], ["Hf", 0.1299, 0.4276, 0.3854], ["O", 0.0195, 0.0095, 0.1046], ["Hf", 0.0586, 0.834, 0.3697], ["O", 0.6806, 0.2026, 0.0056], ["N", 0.7113, 0.3864, 0.3184], ["Hf", 0.0027, 0.3402, 0.6814], ["O", 0.7879, 0.5464, 0.5048], ["O", 0.225, 0.8036, 0.4486], ["N", 0.1076, 0.7573, 0.2102], ["N", 0.5406, 0.1499, 0.2369], ["O", 0.6387, 0.7206, 0.8778], ["Hf", 0.1935, 0.7851, 0.8422], ["O", 0.8355, 0.7678, 0.6914], ["Hf", 0.7611, 0.775, 0.1975], ["O", 0.5431, 0.276, 0.5115], ["Hf", 0.5703, 0.5331, 0.8969], ["Hf", 0.5052, 0.0999, 0.6095], ["Mg", 0.174, 0.6571, 0.5732], ["O", 0.653, 0.629, 0.2403], ["O", 0.1683, 0.8904, 0.9973], ["N", 0.3217, 0.0722, 0.5645], ["Hf", 0.3381, 0.8848, 0.5892], ["Hf", 0.868, 0.3915, 0.4299], ["N", 0.4891, 0.5569, 0.457], ["O", 0.36, 0.4086, 0.6327], ["O", 0.1301, 0.3931, 0.8221], ["Hf", 0.3697, 0.681, 0.3904], ["O", 0.7031, 0.4628, 0.0143], ["O", 0.3495, 0.6487, 0.2166], ["O", 0.3501, 0.7002, 0.6159], ["O", 0.6167, 0.5028, 0.7124], ["O", 0.0181, 0.7447, 0.536], ["Hf", 0.1933, 0.0976, 0.7323], ["O", 0.1628, 0.6328, 0.0092], ["Hf", 0.3275, 0.3745, 0.8173], ["Hf", 0.9048, 0.6188, 0.6129], ["O", 0.3763, 0.9064, 0.1716], ["O", 0.0056, 0.0434, 0.7564], ["O", 0.3619, 0.1883, 0.7884], ["Hf", 0.4565, 0.5573, 0.6395], ["O", 0.2854, 0.3745, 0.9993], ["N", 0.6097, 0.0446, 0.466], ["Hf", 0.8268, 0.3271, 0.9793], ["N", 0.3605, 0.7799, 0.925], ["O", 0.0143, 0.2734, 0.3611], ["O", 0.4906, 0.5475, 0.0554], ["N", 0.9849, 0.7634, 0.8894], ["O", 0.8637, 0.9966, 0.565], ["Hf", 0.7735, 0.9695, 0.4128], ["Hf", 0.6089, 0.4672, 0.1732], ["Hf", 0.4794, 0.9769, 0.3058], ["Mg", 0.6798, 0.0316, 0.0948], ["O", 0.4015, 0.5452, 0.8215], ["N", 0.8891, 0.2414, 0.8276], ["O", 0.2359, 0.5612, 0.4358], ["O", 0.4458, 0.3894, 0.2312], ["N", 0.9809, 0.4525, 0.0189], ["N", 0.1176, 0.2107, 0.6103], ["O", 0.3258, 0.0848, 0.3204], ["O", 0.3831, 0.1507, 0.0394], ["N", 0.4859, 0.9332, 0.6972], ["Hf", 0.521, 0.1718, 0.9168], ["Hf", 0.805, 0.816, 0.8682], ["Hf", 0.8162, 0.1244, 0.6923], ["Mg", 0.6552, 0.564, 0.4039], ["N", 0.192, 0.9067, 0.7075], ["O", 0.0751, 0.0199, 0.3669], ["O", 0.2697, 0.3019, 0.3879], ["O", 0.6323, 0.1727, 0.7308], ["N", 0.8289, 0.2812, 0.5796], ["O", 0.8017, 0.9929, 0.8306], ["Hf", 0.1153, 0.3173, 0.029], ["Hf", 0.3698, 0.2221, 0.2064], ["N", 0.8124, 0.8878, 0.051], ["O", 0.1697, 0.1938, 0.1653], ["Hf", 0.0392, 0.574, 0.1603], ["Mg", 0.6583, 0.343, 0.6442], ["Hf", 0.953, 0.0845, 0.9296], ["Mg", 0.3328, 0.4954, 0.1225], ["O", 0.908, 0.5105, 0.7615], ["O", 0.4517, 0.8426, 0.4278], ["O", 0.6459, 0.9157, 0.2436], ["O", 0.1344, 0.1509, 0.9199]]}, "structure_after_r2scan": {"lattice_angstrom": [[10.944, -0.149, 0.062], [-0.149, 11.193, -0.1], [0.062, -0.1, 11.066]], "sites_fractional": [["Hf", 0.1958, 0.1445, 0.4495], ["Hf", 0.9977, 0.8328, 0.0717], ["N", 0.0262, 0.4627, 0.5443], ["Mg", 0.2129, 0.0574, 0.0501], ["O", 0.9763, 0.5076, 0.3152], ["O", 0.5555, 0.995, 0.9585], ["O", 0.5128, 0.3508, 0.8805], ["Hf", 0.0384, 0.5585, 0.8799], ["O", 0.8893, 0.6746, 0.121], ["N", 0.8695, 0.8373, 0.3268], ["Hf", 0.6465, 0.2151, 0.3671], ["O", 0.8126, 0.12, 0.3161], ["Mg", 0.4158, 0.3887, 0.4546], ["O", 0.1683, 0.4439, 0.1921], ["Hf", 0.2882, 0.7712, 0.0974], ["Hf", 0.9876, 0.1398, 0.2326], ["Hf", 0.5084, 0.8575, 0.8564], ["Mg", 0.9791, 0.8879, 0.6541], ["O", 0.1197, 0.642, 0.7336], ["N", 0.9313, 0.218, 0.078], ["Hf", 0.1348, 0.4269, 0.3805], ["O", 0.0235, 0.0137, 0.1011], ["Hf", 0.0605, 0.8354, 0.3692], ["O", 0.6768, 0.2036, 0.0069], ["N", 0.7131, 0.3881, 0.319], ["Hf", 0.0034, 0.3384, 0.6795], ["O", 0.7937, 0.5435, 0.5119], ["O", 0.2284, 0.7991, 0.4459], ["N", 0.1092, 0.7575, 0.2086], ["N", 0.5427, 0.1477, 0.2368], ["O", 0.636, 0.7212, 0.8759], ["Hf", 0.1864, 0.7863, 0.8398], ["O", 0.8426, 0.7638, 0.6952], ["Hf", 0.7559, 0.7793, 0.1961], ["O", 0.5427, 0.278, 0.5138], ["Hf", 0.5752, 0.5316, 0.8974], ["Hf", 0.4998, 0.1051, 0.6112], ["Mg", 0.1733, 0.6578, 0.5654], ["O", 0.6546, 0.6289, 0.2452], ["O", 0.172, 0.8884, 0.9997], ["N", 0.3163, 0.0686, 0.5629], ["Hf", 0.3367, 0.8836, 0.589], ["Hf", 0.8709, 0.3915, 0.4318], ["N", 0.4924, 0.5607, 0.4598], ["O", 0.3594, 0.4124, 0.6326], ["O", 0.1324, 0.3988, 0.8204], ["Hf", 0.3767, 0.6808, 0.3863], ["O", 0.7065, 0.4612, 0.0133], ["O", 0.3498, 0.648, 0.2134], ["O", 0.3484, 0.7022, 0.6238], ["O", 0.6172, 0.5053, 0.7113], ["O", 0.0147, 0.7429, 0.5268], ["Hf", 0.1904, 0.0952, 0.731], ["O", 0.1641, 0.6288, 0.006], ["Hf", 0.3302, 0.3732, 0.8161], ["Hf", 0.9141, 0.6143, 0.6212], ["O", 0.3855, 0.8971, 0.1755], ["O", 0.0036, 0.0383, 0.7578], ["O", 0.363, 0.1885, 0.7837], ["Hf", 0.4566, 0.5625, 0.6424], ["O", 0.2884, 0.3717, 0.9979], ["N", 0.6083, 0.0503, 0.4674], ["Hf", 0.8276, 0.3247, 0.9797], ["N", 0.3582, 0.78, 0.9177], ["O", 0.0168, 0.2734, 0.362], ["O", 0.4963, 0.5472, 0.0571], ["N", 0.9834, 0.7607, 0.8986], ["O", 0.8607, 0.994, 0.5643], ["Hf", 0.7712, 0.9733, 0.4107], ["Hf", 0.6129, 0.4682, 0.1737], ["Hf", 0.4762, 0.978, 0.3111], ["Mg", 0.6709, 0.0345, 0.0962], ["O", 0.4029, 0.5426, 0.826], ["N", 0.8889, 0.2361, 0.8283], ["O", 0.2419, 0.5605, 0.433], ["O", 0.4479, 0.3878, 0.2279], ["N", 0.9805, 0.4493, 0.0221], ["N", 0.1164, 0.2082, 0.6131], ["O", 0.3233, 0.0836, 0.3174], ["O", 0.3808, 0.1491, 0.0384], ["N", 0.484, 0.9399, 0.6966], ["Hf", 0.5202, 0.171, 0.9135], ["Hf", 0.8042, 0.8158, 0.8689], ["Hf", 0.8121, 0.1223, 0.6924], ["Mg", 0.6633, 0.5624, 0.4072], ["N", 0.1854, 0.904, 0.7054], ["O", 0.0752, 0.0203, 0.3668], ["O", 0.2726, 0.3019, 0.3869], ["O", 0.6305, 0.1744, 0.7333], ["N", 0.8294, 0.2793, 0.5802], ["O", 0.7951, 0.9898, 0.8285], ["Hf", 0.1164, 0.3193, 0.0349], ["Hf", 0.3722, 0.2198, 0.206], ["N", 0.8113, 0.8917, 0.0505], ["O", 0.1693, 0.1974, 0.1675], ["Hf", 0.0351, 0.5762, 0.1614], ["Mg", 0.6604, 0.345, 0.6474], ["Hf", 0.9493, 0.0836, 0.9297], ["Mg", 0.3364, 0.4936, 0.1223], ["O", 0.9041, 0.5016, 0.7658], ["O", 0.4569, 0.8425, 0.4311], ["O", 0.6451, 0.918, 0.2481], ["O", 0.133, 0.1522, 0.9186]]}, "run_times": ["r²SCAN and HSE06 on the channel's crystal in our DFT code (8 atoms): 26 s on 16 vCPUs (Intel Xeon).", "melt, quench and vibrations of the glass with PET-MAD, 6 runs (103 atoms): 2,665 to 5,043 s each on 4 vCPUs (AMD EPYC).", "r²SCAN relaxation of the glass in our DFT code, 6 runs (103 atoms): 160 to 564 s each on 16 vCPUs (AMD EPYC, Intel Xeon).", "levels of the glass in our DFT code, once with HSE06 and twice with dielectric-dependent PBE0, 6 runs (103 atoms): 505 to 885 s each on 16 vCPUs (AMD EPYC, Intel Xeon).", "melt and quench of the insulator on the channel with PET-MAD, 10 runs (220 atoms): 639 to 3,434 s each on 16 vCPUs (AMD EPYC, Intel Xeon).", "r²SCAN relaxation of the stack in our DFT code, 10 runs (220 atoms): 149 to 372 s each on 16 vCPUs (AMD EPYC, Intel Xeon)."]}